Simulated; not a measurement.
{"formula": "Sc4GaAsSe2", "space_group": "P2/m", "property": "plasma frequency and Fermi velocity", "method": {"name": "r²SCAN", "program": "The DFT code and BoltzTraP2 26.3.1", "known_error": "In our tests on 28 metals, its plasma frequencies missed the measured ones by 13% in the median and were mostly too high, most of all in the magnets Fe and FeSn, at 1.7 and 2.6 times the measured."}, "notes": ["BoltzTraP2 interpolated the bands from 350 irreducible k-points. The sums over the Fermi surface are at 300 K, without spin–orbit coupling. The plasma frequency is Drude's, unscreened. All electrons are taken to have one mean free path λ, which isn't calculated. Correlations that make electrons heavier are left out."], "structure": {"cell": {"a": 6.752, "b": 3.802, "c": 6.814, "beta": 108.71}, "sites": [["Sc", "2m", 0.2513, 0, 0.7647], ["Sc", "2n", 0.2487, 0.5, 0.2435], ["Ga", "1a", 0, 0, 0], ["As", "1e", 0.5, 0.5, 0], ["Se", "1f", 0, 0.5, 0.5], ["Se", "1g", 0.5, 0, 0.5]], "relaxed_in": "r²SCAN", "starting_structure": "a calculated one from the Alexandria database"}, "values": {"plasma_frequency_eV": 2.53, "rms_fermi_velocity_1e5_m_per_s": 4.61, "resistivity_times_mean_free_path_1e-16_ohm_m2": 37.2, "lowest_plasma_frequency_eV": 2.36, "highest_plasma_frequency_eV": 2.73, "resistivity_times_mean_free_path_along_best_axis_1e-16_ohm_m2": 33.5, "resistivity_times_mean_free_path_along_worst_axis_1e-16_ohm_m2": 42.3}, "ground_state": {"method": "r²SCAN", "program": "dft", "energy_above_hull_meV_per_atom": 55, "magnetic_order": "none"}, "notes_on_the_results": {"notes": ["The plasma frequency is 2.73 eV at 11° from [10−1], 2.48 along b and 2.36 at 10° from [101], with a root mean square of 2.53. On their own k-mesh, these sums have 0.24 states per eV and atom at the Fermi level.", "The resistivity times λ is 33.5 × 10⁻¹⁶ Ω m² along b, 36.7 at 13° from a and 42.3 at 13° from the normal to the ab plane, with a harmonic mean of 37.2."]}, "run_times": {"this_property": ["r²SCAN single point with band energies, 3 runs (8 atoms, 250 k-points): from 9 s (bands at 320 k-points) to 13 s (bands at 350 k-points) on 16 vCPUs (AMD EPYC), summing to 33 s.", "BoltzTraP2, band interpolation and Boltzmann transport, 2 runs (8 atoms, 5 bands): 3 s (350 irreducible k-points) and 4 s (126 irreducible k-points) on 4 vCPUs (AMD EPYC).", "Together these used 9.3 vCPU-minutes."]}}